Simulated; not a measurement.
{"formula": "Fr2AgNiF6", "space_group": "I4/mmm", "property": "magnetic ground state among collinear orders", "method": {"name": "r²SCAN+U (U = 2.4 eV on Ni)", "program": "dft", "known_error": "On oxides and halides with a U in our tests, it told rightly whether a magnet has a net moment or is an antiferromagnet in 158 of 184, missed measured ordered moments by 0.3 μB on average, and gave an order to 10 of 11 that really have none."}, "notes": ["The moments are spins alone, and a site's is that within a sphere whose radius is about 0.4 of its atom's shortest bond.", "A label such as F2 counts that element's sites, in the structure's order.", "The values with spin–orbit coupling rest on a further run, with no atom moved and the spins started along c. All the others leave it out.", "Nearly all the compounds of Fr from which the hull is built are copies of like elements' compounds, so a missing competing phase is likelier than usual."], "caution": "Some of these results are doubtful; see the notes after them.", "structure": {"cell": {"a": 5.956, "c": 9.771}, "sites": [["Fr", "4d", 0, 0.5, 0.25], ["Ag", "2a", 0, 0, 0], ["Ni", "2b", 0, 0, 0.5], ["F", "4e", 0, 0, 0.3029], ["F", "8h", 0.2538, 0.2538, 0]], "relaxed_in": "r²SCAN+U (U = 2.4 eV on Ni)", "starting_structure": "a guess, made by putting other elements into a known structure and scaling its cell"}, "values": {"magnetic_order": "ferrimagnetic", "kind_of_order_is_decided_in_this_method": false, "net_moment_μB_per_formula_unit": 1.0, "magnetisation_T": 0.067, "site_moments_μB": {"Ag": -0.48, "Ni": 1.63, "F2": -0.07}, "with_spin_orbit": {"sizes_of_spin_moments_μB": {"Ag": 0.48, "Ni": 1.63}, "net_spin_moment_μB_per_formula_unit": 1.0}, "without_it_on_the_same_k_points": {"sizes_of_spin_moments_μB": {"Ag": 0.48, "Ni": 1.63}, "net_spin_moment_μB_per_formula_unit": 1.0}, "list_of_orders_from_another_structure_or_filling": [{"order": "parallel spins on Ni with Ag opposed", "energy_meV_per_magnetic_atom": 0}, {"order": "spins opposed in 1/3 of the Ni–Ni pairs at 6.16 Å (0.4 μB on Ag)", "energy_meV_per_magnetic_atom": 46}, {"order": "spins opposed in 2/3 of the Ni–Ni pairs at 6.16 Å (0.1 μB on Ag)", "energy_meV_per_magnetic_atom": 96}, {"order": "spins opposed in half of the Ni–Ni pairs at 6.16 Å (0.1 μB on Ag)", "energy_meV_per_magnetic_atom": 156}]}, "ground_state": {"method": "r²SCAN+U", "program": "dft", "energy_above_hull_meV_per_atom": 30}, "notes_on_the_results": {"notes": ["By their coarse meshes of k-points, the list's energies can be several meV off.", "The runs in the list of orders had another structure, spin state or filling of the orbitals than the ground state, so their energies don't measure the coupling of its spins.", "The crystal's relaxation began in space group Fm-3m with 10 atoms in the primitive cell, and didn't keep that symmetry.", "The magnetic order is undecided, since the lowest states are too close to rank with confidence. One of them has opposed spins and no net moment, and the values are for another. The pairs that F bridges at over 140° are Ag–F–Ni at 4.21 Å (180°), all opposed.", "No state is clearly lower than this one, of those found from 16 collinear starts. The list's distances and energies, per Ni, are from rougher runs with fewer k-points, on the structure to which parallel spins first relaxed. With the two compared states relaxed and with the full k-points, the best other state (spins opposed in 2/3 of the pairs at 6.16 Å) lies 0.1 meV per Ni lower. That is so slight that the state that parallel spins led to is shown by convention. The gap depends on the order: in r²SCAN+U and on the same k-points, another state, with opposed spins and no net moment, has a gap that is 0.22 eV wider. The list leaves out the state without moments, which lies at +1510.", "Parallel spins gain 219 meV per Ni on leaving the crystal's symmetry, under which the electrons share a degenerate level's orbitals equally. That comes from filling some of those orbitals rather than others, together with the distortion, and mostly from the filling if the atoms hardly move.", "The crystal has moments on Ag, which has no U, and in our tests on such compounds the gap in r²SCAN+U was typically a third of HSE06's."]}}